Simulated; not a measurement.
{"series": "A free film of tetragonal (P4₂/nmc) HfO2 with (101) faces, 5 layers of cations thick, at its crystal's own lattice, with n × (HF taken up) on each face of the cell", "what_changes": "the number n", "about": "These values are gathered from the members' own records, and the series may have further members that aren't given here. A pair of members is compared in the methods that have both. The methods disagree on it if two put it in opposite orders, each by more than any stated margin, and it's otherwise too close to tell if one is within that margin. Signs are counted likewise. A percentage is null where the mean size is within the margin. Agreement between methods doesn't show that they're right.", "quantities": [{"quantity": "the mean surface energy of its two faces, against free HF at 0 K, in J/m²", "methods_and_checks": ["Single points, in VASP unless another code is named, on r²SCAN+rVV10 structures that the learned potential PET-MAD searched, at 0 K with static nuclei. One-shot HSE06 is HSE06's energy and levels on r²SCAN+rVV10's orbitals, without self-consistency. It hasn't been checked against measurements. A search with twice the effort, from another seed, found a lower form, by over 0.02 J/m², in 3 of 34 films with an ending or moved ions that keep their phase. The largest gain was 0.09 J/m², or 8% of their mean surface energy. The records give the forms so found, but a film with no such start may have missed as much."], "members": [{"member": "n = 1", "note": "The bare film that its change counts from is only metastable, 0.09 J/m² over one that has left the phase, in r²SCAN+rVV10.", "r²SCAN+rVV10": 0.668, "r²SCAN": 0.457, "PBEsol": 0.43, "LDA": 0.542, "one-shot HSE06": 0.389}, {"member": "n = 4", "note": "A film that we count as having left this phase is 0.04 J/m² lower in r²SCAN+rVV10. The bare film that its change counts from is only metastable, 0.09 J/m² over one that has left the phase, in r²SCAN+rVV10.", "r²SCAN+rVV10": -0.953, "r²SCAN": -1.056, "PBEsol": -0.923, "LDA": -1.15, "one-shot HSE06": -0.913}], "agreement": {"margin": 0.02, "all methods": {"on_each_member's_sign": {"agree": 2, "disagree": 0}, "on_each_pair's_order": {"agree": 1, "disagree": 0}}, "r²SCAN against r²SCAN+rVV10": {"on_each_member's_sign": {"agree": 2, "disagree": 0}, "on_each_pair's_order": {"agree": 1, "disagree": 0}, "mean_difference": -0.157, "mean_absolute_difference_as_percent_of_the_mean_size": 19.4, "mean_absolute_difference_in_changes_between_members_as_percent_of_their_mean_size": 6.7}, "PBEsol against r²SCAN+rVV10": {"on_each_member's_sign": {"agree": 2, "disagree": 0}, "on_each_pair's_order": {"agree": 1, "disagree": 0}, "mean_difference": -0.104, "mean_absolute_difference_as_percent_of_the_mean_size": 16.5, "mean_absolute_difference_in_changes_between_members_as_percent_of_their_mean_size": 16.5}, "LDA against r²SCAN+rVV10": {"on_each_member's_sign": {"agree": 2, "disagree": 0}, "on_each_pair's_order": {"agree": 1, "disagree": 0}, "mean_difference": -0.161, "mean_absolute_difference_as_percent_of_the_mean_size": 19.9, "mean_absolute_difference_in_changes_between_members_as_percent_of_their_mean_size": 4.4}, "one-shot HSE06 against r²SCAN+rVV10": {"on_each_member's_sign": {"agree": 2, "disagree": 0}, "on_each_pair's_order": {"agree": 1, "disagree": 0}, "mean_difference": -0.12, "mean_absolute_difference_as_percent_of_the_mean_size": 19.7, "mean_absolute_difference_in_changes_between_members_as_percent_of_their_mean_size": 19.7}}}, {"quantity": "the film's energy over the compound's usual crystal, against free HF at 0 K, in meV per cation", "methods_and_checks": ["Single points, in VASP unless another code is named, on r²SCAN+rVV10 structures that the learned potential PET-MAD searched, at 0 K with static nuclei. One-shot HSE06 is HSE06's energy and levels on r²SCAN+rVV10's orbitals, without self-consistency. It hasn't been checked against measurements. A search with twice the effort, from another seed, found a lower form, by over 0.02 J/m², in 3 of 34 films with an ending or moved ions that keep their phase. The largest gain was 0.09 J/m², or 8% of their mean surface energy. The records give the forms so found, but a film with no such start may have missed as much."], "members": [{"member": "n = 1", "note": "The bare film that its change counts from is only metastable, 0.09 J/m² over one that has left the phase, in r²SCAN+rVV10.", "r²SCAN+rVV10": 314.2, "r²SCAN": 274.9, "PBEsol": 254.8, "LDA": 265.7, "one-shot HSE06": 264.0}, {"member": "n = 4", "note": "A film that we count as having left this phase is 0.04 J/m² lower in r²SCAN+rVV10. The bare film that its change counts from is only metastable, 0.09 J/m² over one that has left the phase, in r²SCAN+rVV10.", "r²SCAN+rVV10": -138.2, "r²SCAN": -147.3, "PBEsol": -122.8, "LDA": -206.3, "one-shot HSE06": -99.4}], "agreement": {"margin": 3.0, "all methods": {"on_each_member's_sign": {"agree": 2, "disagree": 0}, "on_each_pair's_order": {"agree": 1, "disagree": 0}}, "r²SCAN against r²SCAN+rVV10": {"on_each_member's_sign": {"agree": 2, "disagree": 0}, "on_each_pair's_order": {"agree": 1, "disagree": 0}, "mean_difference": -24.2, "mean_absolute_difference_as_percent_of_the_mean_size": 10.7, "mean_absolute_difference_in_changes_between_members_as_percent_of_their_mean_size": 6.7}, "PBEsol against r²SCAN+rVV10": {"on_each_member's_sign": {"agree": 2, "disagree": 0}, "on_each_pair's_order": {"agree": 1, "disagree": 0}, "mean_difference": -22.0, "mean_absolute_difference_as_percent_of_the_mean_size": 16.5, "mean_absolute_difference_in_changes_between_members_as_percent_of_their_mean_size": 16.5}, "LDA against r²SCAN+rVV10": {"on_each_member's_sign": {"agree": 2, "disagree": 0}, "on_each_pair's_order": {"agree": 1, "disagree": 0}, "mean_difference": -58.3, "mean_absolute_difference_as_percent_of_the_mean_size": 25.8, "mean_absolute_difference_in_changes_between_members_as_percent_of_their_mean_size": 4.3}, "one-shot HSE06 against r²SCAN+rVV10": {"on_each_member's_sign": {"agree": 2, "disagree": 0}, "on_each_pair's_order": {"agree": 1, "disagree": 0}, "mean_difference": -5.7, "mean_absolute_difference_as_percent_of_the_mean_size": 19.7, "mean_absolute_difference_in_changes_between_members_as_percent_of_their_mean_size": 19.7}}}, {"quantity": "the film's gap, in eV", "methods_and_checks": ["Single points, in VASP unless another code is named, on r²SCAN+rVV10 structures that the learned potential PET-MAD searched, at 0 K with static nuclei. One-shot HSE06 is HSE06's energy and levels on r²SCAN+rVV10's orbitals, without self-consistency. The crystals' ionisation energies in HSE06, one-shot or self-consistent, against 9 from photoemission on oxides and GaN: 7% off on average (our mark is 10%), and 3 are too large in size; the changes between them are 71% off (mark 50%), and 24 of 27 go the right way. This missed our marks. A search with twice the effort, from another seed, found a lower form, by over 0.02 J/m², in 3 of 34 films with an ending or moved ions that keep their phase. The largest gain was 0.09 J/m², or 8% of their mean surface energy. The records give the forms so found, but a film with no such start may have missed as much. With hydrogen on the faces, the levels depend on which of several nearly tied arrangements is lowest. In 33 of our first 94 watered films with several forms, those within 0.1 eV of each other differed by over 0.5 eV in the vacuum's step, and by up to 1.9 eV, or 30% of an ionisation energy. One-shot gaps are wider than self-consistent ones by 10% in TiO2, 32% in CeO2, and within 5% of them in our other compounds that had both."], "members": [{"member": "n = 1", "note": "The bare film that its change counts from is only metastable, 0.09 J/m² over one that has left the phase, in r²SCAN+rVV10.", "r²SCAN+rVV10": 4.95, "one-shot HSE06": 6.17}, {"member": "n = 4", "note": "A film that we count as having left this phase is 0.04 J/m² lower in r²SCAN+rVV10. The bare film that its change counts from is only metastable, 0.09 J/m² over one that has left the phase, in r²SCAN+rVV10.", "r²SCAN+rVV10": 5.18, "one-shot HSE06": 6.4}], "agreement": {"margin": 0.05, "one-shot HSE06 against r²SCAN+rVV10": {"on_each_member's_sign": {"agree": 2, "disagree": 0}, "on_each_pair's_order": {"agree": 1, "disagree": 0}, "mean_difference": 1.22, "mean_absolute_difference_as_percent_of_the_mean_size": 24.1, "mean_absolute_difference_in_changes_between_members_as_percent_of_their_mean_size": 0.0}}}, {"quantity": "the crystal's ionisation energy through the film's faces, as their mean, in eV", "methods_and_checks": ["Single points, in VASP unless another code is named, on r²SCAN+rVV10 structures that the learned potential PET-MAD searched, at 0 K with static nuclei. One-shot HSE06 is HSE06's energy and levels on r²SCAN+rVV10's orbitals, without self-consistency. The crystals' ionisation energies in HSE06, one-shot or self-consistent, against 9 from photoemission on oxides and GaN: 7% off on average (our mark is 10%), and 3 are too large in size; the changes between them are 71% off (mark 50%), and 24 of 27 go the right way. This missed our marks. A search with twice the effort, from another seed, found a lower form, by over 0.02 J/m², in 3 of 34 films with an ending or moved ions that keep their phase. The largest gain was 0.09 J/m², or 8% of their mean surface energy. The records give the forms so found, but a film with no such start may have missed as much. With hydrogen on the faces, the levels depend on which of several nearly tied arrangements is lowest. In 33 of our first 94 watered films with several forms, those within 0.1 eV of each other differed by over 0.5 eV in the vacuum's step, and by up to 1.9 eV, or 30% of an ionisation energy. One-shot gaps are wider than self-consistent ones by 10% in TiO2, 32% in CeO2, and within 5% of them in our other compounds that had both."], "members": [{"member": "n = 1", "note": "The bare film that its change counts from is only metastable, 0.09 J/m² over one that has left the phase, in r²SCAN+rVV10.", "r²SCAN+rVV10": 7.87, "one-shot HSE06": 8.58}, {"member": "n = 4", "note": "A film that we count as having left this phase is 0.04 J/m² lower in r²SCAN+rVV10. The bare film that its change counts from is only metastable, 0.09 J/m² over one that has left the phase, in r²SCAN+rVV10.", "r²SCAN+rVV10": 6.64, "one-shot HSE06": 7.34}], "agreement": {"margin": 0.05, "one-shot HSE06 against r²SCAN+rVV10": {"on_each_member's_sign": {"agree": 2, "disagree": 0}, "on_each_pair's_order": {"agree": 1, "disagree": 0}, "mean_difference": 0.705, "mean_absolute_difference_as_percent_of_the_mean_size": 9.7, "mean_absolute_difference_in_changes_between_members_as_percent_of_their_mean_size": 0.8}}}, {"quantity": "the energy of the change from the bare film, against free HF at 0 K, in eV for each (HF taken up)", "methods_and_checks": ["Single points, in VASP unless another code is named, on r²SCAN+rVV10 structures that the learned potential PET-MAD searched, at 0 K with static nuclei. One-shot HSE06 is HSE06's energy and levels on r²SCAN+rVV10's orbitals, without self-consistency. It hasn't been checked against measurements. A search with twice the effort, from another seed, found a lower form, by over 0.02 J/m², in 3 of 34 films with an ending or moved ions that keep their phase. The largest gain was 0.09 J/m², or 8% of their mean surface energy. The records give the forms so found, but a film with no such start may have missed as much."], "members": [{"member": "n = 1", "note": "The bare film that its change counts from is only metastable, 0.09 J/m² over one that has left the phase, in r²SCAN+rVV10.", "r²SCAN+rVV10": -2.48, "r²SCAN": -2.397, "PBEsol": -2.265, "LDA": -2.61, "one-shot HSE06": -2.271}, {"member": "n = 4", "note": "A film that we count as having left this phase is 0.04 J/m² lower in r²SCAN+rVV10. The bare film that its change counts from is only metastable, 0.09 J/m² over one that has left the phase, in r²SCAN+rVV10.", "r²SCAN+rVV10": -1.751, "r²SCAN": -1.655, "PBEsol": -1.51, "LDA": -1.833, "one-shot HSE06": -1.476}], "agreement": {"margin": 0.03, "all methods": {"on_each_member's_sign": {"agree": 2, "disagree": 0}, "on_each_pair's_order": {"agree": 1, "disagree": 0}}, "r²SCAN against r²SCAN+rVV10": {"on_each_member's_sign": {"agree": 2, "disagree": 0}, "on_each_pair's_order": {"agree": 1, "disagree": 0}, "mean_difference": 0.0895, "mean_absolute_difference_as_percent_of_the_mean_size": 4.2, "mean_absolute_difference_in_changes_between_members_as_percent_of_their_mean_size": 1.8}, "PBEsol against r²SCAN+rVV10": {"on_each_member's_sign": {"agree": 2, "disagree": 0}, "on_each_pair's_order": {"agree": 1, "disagree": 0}, "mean_difference": 0.228, "mean_absolute_difference_as_percent_of_the_mean_size": 10.8, "mean_absolute_difference_in_changes_between_members_as_percent_of_their_mean_size": 3.6}, "LDA against r²SCAN+rVV10": {"on_each_member's_sign": {"agree": 2, "disagree": 0}, "on_each_pair's_order": {"agree": 1, "disagree": 0}, "mean_difference": -0.106, "mean_absolute_difference_as_percent_of_the_mean_size": 5.0, "mean_absolute_difference_in_changes_between_members_as_percent_of_their_mean_size": 6.6}, "one-shot HSE06 against r²SCAN+rVV10": {"on_each_member's_sign": {"agree": 2, "disagree": 0}, "on_each_pair's_order": {"agree": 1, "disagree": 0}, "mean_difference": 0.242, "mean_absolute_difference_as_percent_of_the_mean_size": 11.4, "mean_absolute_difference_in_changes_between_members_as_percent_of_their_mean_size": 9.1}}}, {"quantity": "the mean surface stress, in N/m", "methods_and_checks": ["Single points, in VASP unless another code is named, on r²SCAN+rVV10 structures that the learned potential PET-MAD searched, at 0 K with static nuclei. One-shot HSE06 is HSE06's energy and levels on r²SCAN+rVV10's orbitals, without self-consistency. It hasn't been checked against measurements. A search with twice the effort, from another seed, found a lower form, by over 0.02 J/m², in 3 of 34 films with an ending or moved ions that keep their phase. The largest gain was 0.09 J/m², or 8% of their mean surface energy. The records give the forms so found, but a film with no such start may have missed as much."], "members": [{"member": "n = 1", "note": "The bare film that its change counts from is only metastable, 0.09 J/m² over one that has left the phase, in r²SCAN+rVV10.", "r²SCAN+rVV10": 2.86}, {"member": "n = 4", "note": "A film that we count as having left this phase is 0.04 J/m² lower in r²SCAN+rVV10. The bare film that its change counts from is only metastable, 0.09 J/m² over one that has left the phase, in r²SCAN+rVV10.", "r²SCAN+rVV10": -1.15}]}]}